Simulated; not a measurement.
{"film": "amorphous In–Ga–Zn oxide (In:Ga:Zn = 1:1:4)", "defect": "one added H", "method": "Plane-wave PAW DFT in VASP 6.6.1, with the potentials In_d, Ga_d_GW, Zn, O and H, at 450 eV, in a periodic amorphous cell of about 72 metal atoms, made self-consistent at the one k-point (¼, ¼, ¼). Each run begins with a rough one in PBEsol, which in a charged cell gives a BRMIX warning, as it starts from neutral atoms. Every run is a single point at a structure that r²SCAN relaxed in our DFT code, in a cell that a learned potential had quenched. A defect's structure is a minimum from a search about one site. It needn't be the lowest there, nor its charge the stable one. The cell has one defect for about 100 O, and a uniform background cancels any charge. Its O are matched to the perfect film's by the least movement, which also names any vacant site, and a distance from the defect is from the nearest of that site and its H. r²SCAN and LAK are meta-GGAs, and HSE06 is a screened hybrid. A quadrupole coupling, as NMR sees it, is C_Q = eQV_zz/h, where V_zz is the largest principal value in size of the electric field gradient at the nucleus, with the atoms at rest and no spin. η is that tensor's asymmetry, from 0 to 1, and near 1 the sign of C_Q means little. Q is 2.85783 for ²H, −25.58 for ¹⁷O, 772 for ¹¹⁵In, 107 for ⁷¹Ga and 122 for ⁶⁷Zn, in mb (Pyykkö, Mol. Phys. 116, 1328, 2018), the last good to 8%. The cores are frozen, so their polarisation is left out. The atoms described are any H, any hydroxyl's O, the nearest metal to any H on metal and, where electrons are trapped, the nearby metal or pair of metals whose spheres gain most s electrons in r²SCAN. Beside an H, those must also match the metals that hold the electrons in our DFT code. If that leaves no O or no metal, the most changed one is added, which is that within 4 Å whose 1s level the defect moves most, up or down. In, Ga and Zn count as bonded to O within 2.65, 2.35 and 2.5 Å, and to H within 2.45, 2.2 and 2.25, and H to O within 1.3.", "film's_making": "The film is modelled by 6 cubic, periodic and stoichiometric cells of 156 atoms, with no surface and no hydrogen of their own. A learned potential cooled each from a melt, at 10 K/ps from 1,900 to 700 K, at no pressure. 2 more of this film's cells were dropped for beginning to crystallise. r²SCAN relaxed the cells to zero pressure, though a cube keeps a shear stress of about 1 GPa, and aged them: it put a vacancy (neutral, and +2) or a proton at each O, or a hydride beside each metal atom, relaxed, undid that and relaxed again, and kept any form that was over 0.04 eV lower with no O–O or metal–metal bond. A wider search can still find lower ones. A sputtered or ALD film isn't made so, and its structure may differ.", "known_errors": "Against PySCF's r²SCAN with all electrons in 11 small molecules, the gradients at In, Ga and Zn were on average 10 to 12% too small with the usual potentials, and 2 to 4% with semicore ones, which free the next s and p shells. With either they were about 4% too small at O, and 3% too large at H. In four cells of amorphous InGaZnO₄, semicore potentials raised In's by 10%, Ga's by 9% and Zn's by 4%. No value here is corrected for that. In five defects' cells with the usual potentials, a cutoff of 600 eV or four k-points moved an element's in r²SCAN by under 1% on average. No larger cell was tried, and no second code has repeated a film.", "lab_check": "Against seven measured couplings of Zn, Ga and O in crystalline oxides and hydroxides, r²SCAN's median miss was 20%, which misses our bar of 15%, LAK's 20% and HSE06's 18%. r²SCAN's were 20 to 26% too small at three Ga, 43% at the one Zn, and up to 17% too large at three O. With semicore potentials, which we tried afterwards, its median miss was 18%. We found none at In or H, or in a film.", "series": "Quadrupole couplings: added H atoms in amorphous In–Ga–Zn oxide (In:Ga:Zn = 1:1:4)", "cell": {"name": "cell 4, site 125", "atoms_with_no_defect": "In12 Ga12 Zn48 O84", "side_Å": 12.52, "film's_density_g/cm³": 5.7}, "charge": "+1", "hydrogen_is": "a hydroxyl", "atoms_within_4_Å_of_the_defect_or_described_below,_by_their_numbers_in_this_cell,_xyz_in_Å": "H 156: 0.00 0.00 0.00; O 95: 0.26 -0.18 0.95; O 115: -0.56 0.57 -1.52; Ga 14: 1.91 -1.16 1.03; Zn 52: -1.34 -1.52 1.40; Zn 50: 0.39 1.76 1.72; Zn 25: 0.90 1.90 -1.59; O 122: 1.50 2.48 0.23; O 153: 1.93 -2.13 -0.49; O 152: -2.58 1.21 0.60; Zn 68: -1.94 1.94 -1.05; Ga 15: -0.53 -0.53 -2.97; O 150: -2.64 -1.83 -0.06; Zn 65: 2.66 -0.92 -1.77; O 125: 2.77 0.96 -1.79; O 79: 3.38 -0.12 1.01; O 93: 1.21 -1.17 -3.14; O 112: -0.49 -3.32 1.32; O 131: -1.66 -0.73 3.13; Zn 45: 0.74 -3.56 -0.16; O 155: -0.85 3.54 -1.18; Zn 61: -1.98 -2.90 -1.61; In 5: 3.47 1.70 0.07; O 102: -1.06 2.65 2.63; O 134: 2.15 -2.29 2.43", "nuclei": [{"nucleus": "²H of atom 156", "is": "a hydroxyl's H", "neighbours_(and_how_many_O_each_metal_has)": "nearest O at 1.004 and 1.72 Å; its O has Ga at 1.92 Å (4 O), Zn at 2.09 Å (4 O), Zn at 2.14 Å (4 O)", "C_Q_MHz": {"r²SCAN": 0.187, "LAK": 0.185, "HSE06": 0.187}, "η": {"r²SCAN": 0.02, "LAK": 0.02, "HSE06": 0.02}}, {"nucleus": "¹⁷O of atom 95", "is": "a hydroxyl's O", "neighbours_(and_how_many_O_each_metal_has)": "Ga at 1.92 Å (4 O), Zn at 2.09 Å (4 O), Zn at 2.14 Å (4 O); H at 1.004 Å", "from_the_defect_Å": 1.0, "in_the_perfect_film": "Ga at 1.81 Å (4 O), Zn at 1.92 Å (4 O), Zn at 1.95 Å (4 O)", "moved_from_there_Å": 0.25, "in_the_perfect_film_in_r²SCAN": {"C_Q_MHz": 5.21, "η": 0.33}, "C_Q_MHz": {"r²SCAN": -4.42, "LAK": -4.68, "HSE06": -4.48}, "η": {"r²SCAN": 0.28, "LAK": 0.27, "HSE06": 0.28}}, {"nucleus": "⁷¹Ga of atom 14", "is": "the most changed metal within 4 Å", "neighbours": "O at 1.80, 1.80, 1.82 and 1.92 Å; nearest metal Zn at 2.91 Å", "from_the_defect_Å": 2.46, "in_the_perfect_film": "O at 1.81, 1.82, 1.84 and 1.84 Å; nearest metal Zn at 2.89 Å", "moved_from_there_Å": 0.05, "in_the_perfect_film_in_r²SCAN": {"C_Q_MHz": -11.1, "η": 0.61}, "C_Q_MHz": {"r²SCAN": 12.9, "LAK": 13.1, "HSE06": 13.5}, "η": {"r²SCAN": 0.69, "LAK": 0.66, "HSE06": 0.69}}], "other_atoms_within_4_Å": {"columns": "the atom (and its neighbours), its distance from the defect in Å, C_Q in MHz in the perfect film in r²SCAN, the same here in r²SCAN, LAK and HSE06, and η here in r²SCAN", "rows": ["O 115 (GaZn2) 1.72 4.85 -3.55 -3.33 -3.70 0.48", "Zn 52 (4 O) 2.47 -15.6 -20.4 -20.8 -21.3 0.84", "Zn 50 (4 O) 2.50 -19.4 -16.0 -16.2 -16.6 0.87", "Zn 25 (5 O, was 4 O) 2.63 22.5 18.5 19.0 19.1 0.69", "O 122 (InZn3) 2.91 1.26 1.54 1.50 1.58 0.85", "O 153 (GaZn2) 2.91 4.36 4.72 4.33 4.95 0.17", "O 152 (InGaZn) 2.92 -3.96 -3.95 -3.73 -4.15 0.83", "Zn 68 (4 O) 2.93 -14.2 -16.7 -17.0 -17.5 0.52", "Ga 15 (4 O) 3.06 -16.9 -14.0 -14.1 -14.6 0.78", "O 150 (InZn3) 3.22 -2.10 2.07 1.89 2.20 0.88", "Zn 65 (4 O) 3.33 32.8 31.3 31.9 31.4 0.71", "O 125 (InZn3) 3.44 -1.90 -1.98 -1.84 -2.07 0.77", "O 79 (InGaZn, was InGaZn2) 3.53 -2.15 2.96 2.77 3.12 0.91", "O 93 (GaZn3) 3.56 -3.36 -3.22 -3.15 -3.34 0.50", "O 112 (Zn4) 3.60 1.23 1.29 1.25 1.35 0.65", "O 131 (GaZn2) 3.62 5.53 5.54 5.14 5.72 0.49", "Zn 45 (4 O) 3.64 14.1 12.3 12.7 12.7 0.24", "O 155 (GaZn3) 3.83 2.62 2.36 2.28 2.42 0.13", "Zn 61 (4 O) 3.86 17.5 16.2 16.7 16.7 0.49", "In 5 (5 O) 3.87 201 247 245 257 0.51", "O 102 (InGaZn) 3.88 5.12 5.27 4.89 5.49 0.53", "O 134 (InGaZn2) 3.97 -1.58 -2.39 -2.27 -2.54 0.61"]}, "run_times": ["r²SCAN ground state, with core levels and field gradients, in VASP, 2 runs (156 to 157 atoms): 418 to 666 s each on 16 vCPUs (AMD EPYC).", "LAK ground state, with core levels and field gradients, in VASP (157 atoms): 542 s on 16 vCPUs (Intel Xeon).", "HSE06 ground state, with core levels and field gradients, in VASP (157 atoms): 3,079 s on 16 vCPUs (AMD EPYC)."]}